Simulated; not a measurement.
{"formula": "In3GaSn3", "space_group": "P-1", "property": "Mössbauer parameters", "of": {"nucleus": "119Sn"}, "method": {"name": "r²SCAN", "program": "dft", "known_error": "In our tests its isomer shifts missed 27 measured ones by 0.12 mm/s on average, and its splittings were typically a quarter off, and too large for tin(II)."}, "notes": ["The parameters are for atoms at rest. Velocities are for the γ ray of 23.87 keV. The splitting has the sign of eQVzz, for the excited level's tabulated quadrupole moment Q of −132 mb (Stone, IAEA, INDC(NDS)-0833, 2021). A site's number counts its element's sites in the structure's order.", "The isomer shift is against CaSnO₃ or SnO₂, from the density at the nucleus by a straight line that is fitted to the measured shifts of 27 sites. How well it ranks similar crystals hasn't been tested.", "Spin–orbit coupling is left out, which can move the gradients at and beside In and Sn. In our tests it moved some heavy elements' by next to nothing, and Bi's in Bi₂Se₃ by over half.", "The remaining notes are on the crystal's structure and ground state.", "r²SCAN puts grey tin, the reference for Sn, about 0.1 eV per atom too far below white tin, the metal (against the real difference in Mehl et al., arXiv:2010.07168). So a metal's formation energy can be about 0.1 eV too high for each Sn atom, as our fit to measured intermetallics also finds, with a wide scatter. That changes its energy above the hull only where elemental Sn is a competing phase."], "caution": "The crystal's structure or ground state is in some doubt; see the notes after the results.", "structure": {"cell": {"a": 6.694, "b": 6.954, "c": 8.802, "alpha": 91.87, "beta": 64.51, "gamma": 80.79}, "sites": [["In", "2i", -0.0084, 0.0043, 0.2322], ["In", "2i", 0.1373, 0.5765, 0.3242], ["In", "2i", 0.4526, 0.7177, 0.4542], ["Ga", "2i", 0.2908, 0.1443, 0.8929], ["Sn", "2i", 0.1455, 0.5696, 0.833], ["Sn", "2i", 0.2849, 0.1323, 0.3823], ["Sn", "2i", 0.4361, 0.7262, 0.9675]], "relaxed_in": "r²SCAN", "starting_structure": "a calculated one from the Alexandria database"}, "values": {"sites": {"Sn1": {"isomer_shift_mm_per_s": 2.46, "quadrupole_splitting_mm_per_s": 0.47, "Vzz_1e21_V_per_m2": -5.67, "asymmetry": 0.21, "Vzz_axis": "along its bonds to In and Sn"}, "Sn2": {"isomer_shift_mm_per_s": 2.49, "quadrupole_splitting_mm_per_s": 0.87, "Vzz_1e21_V_per_m2": -10.3, "asymmetry": 0.27, "Vzz_axis": "towards a neighbouring In"}, "Sn3": {"isomer_shift_mm_per_s": 2.46, "quadrupole_splitting_mm_per_s": 0.78, "Vzz_1e21_V_per_m2": -9.26, "asymmetry": 0.28, "Vzz_axis": "along its bonds to Ga and Sn"}}, "mean_isomer_shift_mm_per_s": 2.47}, "ground_state": {"method": "r²SCAN", "program": "dft", "energy_above_hull_meV_per_atom": 75, "magnetic_order": "none"}, "notes_on_the_results": {"notes": ["At Sn1, a coarser mesh of k-points changes the quadrupole splitting by 0.03 mm/s.", "By Löwdin's projections, Sn1's valence shell holds 1.46 s and 2.42 p electrons, of which the p orbital along the axis of Vzz holds 0.85 electrons, and the two across it 0.78 each on average; Sn2's valence shell holds 1.46 s and 2.43 p electrons, of which the p orbital along the axis of Vzz holds 0.88 electrons, and the two across it 0.77 each on average; Sn3's valence shell holds 1.46 s and 2.40 p electrons, of which the p orbital along the axis of Vzz holds 0.85 electrons, and the two across it 0.77 each on average. These counts move charge from anions to cations, so they compare only between sites with like neighbours, and to about 0.03 electron. In our tests an imbalance of under 0.2 electron followed the gradient poorly. In a few test crystals an s electron was worth about +3.6 mm/s of shift, and a p electron −0.4.", "The remaining notes are on the crystal's structure and ground state.", "The crystal's relaxation moved far from the starting structure."]}, "run_times": {"this_property": ["r²SCAN single point with electric field gradients, 2 runs (14 atoms): 21 s (280 k-points) and 86 s (560 k-points) on 16 vCPUs.", "r²SCAN single point (14 atoms, 280 k-points): 28 s on 16 vCPUs (AMD EPYC).", "Together these used 36 vCPU-minutes."]}}